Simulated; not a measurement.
{"formula": "Cs2MnF6", "space_group": "Fm-3m", "property": "magnetic ground state among collinear orders", "method": {"name": "r²SCAN+U (U = 1.7 eV on Mn)", "program": "dft", "known_error": "On oxides and halides with a U in our tests, it told rightly whether a magnet has a net moment or is an antiferromagnet in 158 of 184, missed measured ordered moments by 0.3 μB on average, and gave an order to 10 of 11 that really have none. Its competing phases and elements may have used one too. Put on one zero, their energies agreed within 0.13 meV per atom in nine of ten, but about one magnetic run in fifty ended in another state."}, "notes": ["The moments are spins alone, and a site's is that within a sphere whose radius is about 0.4 of its atom's shortest bond.", "In our tests on five chlorides and bromides, the gap in r²SCAN with a U was up to 1.5 eV too narrow. We have tested no fluoride, whose gap may be several eV too narrow."], "caution": "Some of these results are doubtful; see the notes after them.", "structure": {"cell": {"a": 8.945}, "sites": [["Cs", "8c", 0.25, 0.25, 0.25], ["Mn", "4a", 0, 0, 0], ["F", "24e", 0.203, 0, 0]], "relaxed_in": "r²SCAN+U (U = 1.7 eV on Mn)", "starting_structure": "a calculated one from the Materials Project"}, "values": {"magnetic_order": "ferromagnetic", "kind_of_order_is_decided_in_this_method": false, "net_moment_μB_per_formula_unit": 3.0, "magnetisation_T": 0.2, "site_moments_μB": {"Mn": 2.5}, "list_of_orders": [{"order": "spins opposed in 2/3 of the Mn–Mn pairs at 6.33 Å", "energy_meV_per_magnetic_atom": -0.1}, {"order": "spins opposed in half of the Mn–Mn pairs at 6.33 Å", "energy_meV_per_magnetic_atom": -0.1}, {"order": "parallel spins", "energy_meV_per_magnetic_atom": 0}, {"order": "no moments", "energy_meV_per_magnetic_atom": 3945}]}, "ground_state": {"method": "r²SCAN+U", "program": "dft", "energy_above_hull_meV_per_atom": 0}, "notes_on_the_results": {"notes": ["By their coarse meshes of k-points, the list's energies can be several meV off.", "The lowest orders that were compared lie within 1 meV per magnetic atom of each other, so in this method the crystal would order only below about 10 K, if at all, unless other pairs of spins couple more strongly.", "The magnetic order is undecided, since the lowest states are too close to rank with confidence. One of them has opposed spins and no net moment, and the values are for another.", "No state is clearly lower than this one, of those found from four collinear starts. The list's distances and energies, per Mn, are from rougher runs with fewer k-points, on the structure relaxed from parallel spins. With the full k-points, and relaxed only where that promised a gain, the best other state lies 0.1 meV per Mn lower. That is so slight that parallel spins are shown by convention. The gap depends on the order: in r²SCAN+U and on the same k-points, another state, with opposed spins and no net moment, has a gap that is 0.12 eV wider. In the list, the state at +3945 is a metal."]}}